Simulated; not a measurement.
{"title": "Al(CH₃)₃(g) → Al(CH₃)₂* + CH₃*, at an adatom and the nearest rest atom (bare Ge and bare Ge) on Ge(111)-2×2 with adatoms", "sort": "dissociative adsorption", "process": "epitaxy on Ge from the vapour, or its doping, pretreatment or contamination", "equation": "Al(CH₃)₃(g) → Al(CH₃)₂* + CH₃*", "surface": "Ge(111)-2×2 with adatoms: one adatom over a second-layer atom (the T4 site) and one rest atom in each 2×2 unit, as a model of the clean face's larger reconstruction. It is clean. The site is an adatom and the nearest rest atom (Ge and Ge), which are bare. In the equation, * marks a group on the surface.", "molecules": ["trimethylaluminium"], "series": [{"series": "dissociative adsorption, as the reaction changes (crystal: Ge; face: (111)-2×2 with adatoms; cover of the other sites: none; at an adatom and the nearest rest atom (bare Ge and bare Ge))", "what_changes": "the reaction", "here": "Al(CH₃)₃(g) → Al(CH₃)₂* + CH₃*"}, {"series": "dissociative adsorption, as the crystal changes (reaction: Al(CH₃)₃(g) → Al(CH₃)₂* + CH₃*; face: (111)-2×2 with adatoms; cover of the other sites: none; site: an adatom and the nearest rest atom)", "what_changes": "the crystal", "here": "Ge, at an adatom and the nearest rest atom (bare Ge and bare Ge)"}], "method": {"slab": "The slab has 8 atomic layers, and was built at the bulk's r²SCAN+rVV10 lattice constants. Its lowest two layers are held, as is the underside's ending of H. The top's reconstruction and cover were chosen, and weren't tested against others. For this record DFT relaxed all but the 36 held atoms of the slab's 111 (Ge₉₉H₁₂), in a periodic cell of 13.86 by 13.86 Å at 60° (1.66 nm²) that is 30 Å high.", "dft": "Plane-wave PAW DFT in our DFT code, with a cutoff of 510 eV (around which the plane waves fade out), a 2×2 mesh of k-points shifted from Γ by 0.5 and 0.5 of a step, Gaussian smearing of 0.02 eV and a dipole correction. Each gas is one molecule in a box, at the same cutoff. Structures were converged on r²SCAN+rVV10's own forces, to 0.03 eV/Å unless a doubt says otherwise, by our optimiser, in which a learned potential only chooses the next point. Each energy is then a single point with a search for lower electronic states, magnetic ones included. The values in HSE06-D3(BJ), rev-vdW-DF2 and RPBE are such single points on r²SCAN+rVV10's structures, and not those methods' own minima or saddles. RPBE has no dispersion term, so can put a state that dispersion binds, as it does a large adsorbed molecule, far too high.", "search": "Paths were searched with the potential PET-MAD (PET-MAD-S 1.6, learned from r²SCAN without spin), with D3(BJ) added. From 4 choices of reacting atoms it relaxed 105 poses with the bonds half made, tried to climb from 16 of them to saddles, and drove the bonds from 10 other starts, and found 14 paths, repeats included. The choices were of these sorts: Al(CH₃)₂ goes to the Ge adatom and CH₃ to the Ge rest atom; Al(CH₃)₂ goes to the Ge rest atom and CH₃ to the Ge adatom. 2 of the lowest paths were then tried in DFT. The record gives one that runs downhill from the gas if there is one, and otherwise the lowest, preferring those without side reactions. Each saddle has a negative curvature in DFT, and was followed down on both sides. A lower path, or another reaction altogether, may exist. Any barrier between the gas and the path's start wasn't searched for in DFT.", "zero_point_terms": "They are harmonic, from the vibrations of 16 atoms at and around the reacting bonds, with all the others held. Each is for r²SCAN+rVV10's own states, and needn't suit a method whose value is between others. None is given for a value whose free molecule isn't wholly among those atoms.", "warnings": "The optimiser's points go through the program's interface for dynamics, which can warn of a trajectory's energy whenever the search jumps to an unrelated structure. A real change of electronic state at a given structure shows against its single point, and is then listed as a doubt."}, "known_errors": ["This sort of step missed our check against measurements. Against 3 measured activation energies of hydrides' and HCl's sticking on Si(001) and Ge(001), with zero-point terms added and the lowest of our mechanisms for each, r²SCAN+rVV10 was off by 0.33 eV on average (98% of their mean size), and too low in each. On the same structures the error was 0.26 eV (77%) in HSE06-D3(BJ), 0.21 eV (62%) in rev-vdW-DF2, 0.19 eV (57%) in RPBE. An apparent activation energy of sticking is only a rough measure of the saddle's energy from the gas.", "In 94 random steps of this kind, a second search with two to four times the tries found a path more than 0.1 eV lower, or one with no barrier, in 6, where barriers averaged 1.0 eV. Six slower ones hadn't ended, and neither search can find a mechanism that wasn't among its routes.", "On our structures, mostly of non-metals, VASP's single points repeated 133 of r²SCAN+rVV10's barriers to 0.008 eV on average (1% of their mean size), and 159 reaction energies to 0.012 eV (1%). A finer k-mesh moved such values by under 0.01 eV on average (under 1%), and by 0.17 eV at most.", "Energies are electronic ones, extrapolated to no smearing, with no zero-point, thermal or entropy terms and no spin–orbit coupling. They hold for this slab and coverage, and the slab's size wasn't varied for this case."], "doubts": ["Some of these results are doubtful; see the notes after them."], "reacting_bonds": {"site_and_mechanism": "Al(CH₃)₂ goes to the Ge rest atom and CH₃ to the Ge adatom", "bonds_to_form": ["Al112–Ge3", "C113–Ge110"], "bonds_to_break": ["Al112–C113"]}, "outcome": "One saddle was found on the path.", "values": [{"quantity": "barrier", "definition": "The energy of the saddle less that of the path's start.", "eV": {"r²SCAN+rVV10": 0.36, "HSE06-D3(BJ)": 0.31, "rev-vdW-DF2": 0.42, "RPBE": 0.48}, "agreement": "The slab's 3 methods with dispersion span 0.11 eV, or 31% of r²SCAN+rVV10's value.", "zero_point_term_to_add_eV": {"r²SCAN+rVV10": -0.01}}, {"quantity": "saddle's energy from the gas", "definition": "The energy of the saddle less that of the reactants apart. It's negative where the saddle lies below the gas's level.", "eV": {"r²SCAN+rVV10": -0.61, "HSE06-D3(BJ)": -0.79, "rev-vdW-DF2": -0.38, "RPBE": 0.39}, "agreement": "The slab's 3 methods with dispersion agree on the sign, and span 0.41 eV, or 67% of r²SCAN+rVV10's value. RPBE, without dispersion, has the opposite sign to r²SCAN+rVV10."}, {"quantity": "reverse barrier", "definition": "The energy of the saddle less that of the path's end.", "eV": {"r²SCAN+rVV10": 0.64, "HSE06-D3(BJ)": 0.69, "rev-vdW-DF2": 0.52, "RPBE": 0.69}, "agreement": "The slab's 3 methods with dispersion span 0.17 eV, or 27% of r²SCAN+rVV10's value.", "zero_point_term_to_add_eV": {"r²SCAN+rVV10": -0.04}}, {"quantity": "adsorption energy", "definition": "The energy of the path's start less that of the reactants apart. It's negative where the gas binds, before it reacts. Only places near the reacting sites were searched.", "eV": {"r²SCAN+rVV10": -0.97, "HSE06-D3(BJ)": -1.1, "rev-vdW-DF2": -0.8, "RPBE": -0.09}, "agreement": "The slab's 3 methods with dispersion agree on the sign, and span 0.30 eV, or 31% of r²SCAN+rVV10's value. RPBE, without dispersion, has the same sign as r²SCAN+rVV10."}, {"quantity": "reaction energy", "definition": "The energy of the path's end less that of the reactants apart. It's negative where the step releases energy. The product is the minimum in which this path ends, and may not be the lowest.", "eV": {"r²SCAN+rVV10": -1.25, "HSE06-D3(BJ)": -1.47, "rev-vdW-DF2": -0.9, "RPBE": -0.3}, "agreement": "The slab's 3 methods with dispersion agree on the sign, and span 0.57 eV, or 46% of r²SCAN+rVV10's value. RPBE, without dispersion, has the same sign as r²SCAN+rVV10."}, {"quantity": "reaction energy to the lowest product found", "definition": "The same equation's energy, to the lowest product found, which DFT relaxed from a like state that this or another case had reached on the same face. This case's series take this value. Its route or site, before it relaxed: Al(CH₃)₂ goes to the Ge adatom and CH₃ to the Ge rest atom. In it Ge3 is bonded to C113, Ge15, Ge14 and Ge17; Ge6 is bonded to Ge20, Ge17, Ge16 and Al112; Ge110 is bonded to Ge2, Ge4, Al112 and Ge16; Al112 is bonded to C121, C117, Ge6 and Ge110; C113 is bonded to H116, H115, H114 and Ge3.", "eV": {"r²SCAN+rVV10": -1.67, "HSE06-D3(BJ)": -1.89, "rev-vdW-DF2": -1.23, "RPBE": -0.49}, "agreement": "The slab's 3 methods with dispersion agree on the sign, and span 0.66 eV, or 40% of r²SCAN+rVV10's value. RPBE, without dispersion, has the same sign as r²SCAN+rVV10."}], "rate_constants": {"about": "log₁₀ of rates in s⁻¹ over one saddle at one site, by harmonic transition-state theory. Each takes its method's energies, and r²SCAN+rVV10's quantum vibrations of the atoms that the zero-point terms cover, with those under 50 cm⁻¹ raised to that. The spread is that of the methods with dispersion. It isn't the whole error, since tunnelling, other paths, anharmonic motion and the other atoms' entropy are left out. None is given where a barrier is too low for the theory, or from a molecule that the method binds by under 3kT. They haven't been checked against measurements, and aren't rates of growth or etching.", "tables": [{"of": "From the path's start over the saddle. The molecule can desorb instead, so this doesn't rank gases by how readily they react.", "rates": [{"celsius": 300, "log10_per_second": {"r²SCAN+rVV10": 9.4, "HSE06-D3(BJ)": 9.8, "rev-vdW-DF2": 8.9, "RPBE": null}, "spread_in_decades": 0.9}, {"celsius": 400, "log10_per_second": {"r²SCAN+rVV10": 9.8, "HSE06-D3(BJ)": 10.2, "rev-vdW-DF2": 9.4, "RPBE": null}, "spread_in_decades": 0.8}, {"celsius": 500, "log10_per_second": {"r²SCAN+rVV10": 10.2, "HSE06-D3(BJ)": 10.5, "rev-vdW-DF2": 9.8, "RPBE": null}, "spread_in_decades": 0.7}]}, {"of": "Backwards from the path's end over the saddle.", "rates": [{"celsius": 300, "log10_per_second": {"r²SCAN+rVV10": 7.2, "HSE06-D3(BJ)": 6.7, "rev-vdW-DF2": 8.3, "RPBE": 6.7}, "spread_in_decades": 1.6}, {"celsius": 400, "log10_per_second": {"r²SCAN+rVV10": 8.0, "HSE06-D3(BJ)": 7.6, "rev-vdW-DF2": 8.9, "RPBE": 7.6}, "spread_in_decades": 1.3}, {"celsius": 500, "log10_per_second": {"r²SCAN+rVV10": 8.6, "HSE06-D3(BJ)": 8.3, "rev-vdW-DF2": 9.4, "RPBE": 8.2}, "spread_in_decades": 1.1}]}]}, "notes": ["HSE06-D3(BJ)'s values are less sure, since the program warned of the saddle (dispersion reference change)."], "states": {"about": "All of these are r²SCAN+rVV10's, unless a key names another method. An atom's number is its place in the cell, and a bonded neighbour is any atom within about 1.3 times the sum of the covalent radii, which at a saddle can be a mere contact. Energies count from the surface before the step, with any arriving gas far away. An imaginary wavenumber is from DFT's curvature along a direction that the optimiser's model gave, so its size is a lower limit. Stiff vibrations are the harmonic ones above 1300 cm⁻¹, of the atoms around the reacting bonds alone. Bader's charges are left out where their basins were doubtful, and on a slab with covalent bonds between like atoms, where their signs can mislead. Löwdin's are on another scale, and are too positive by the electrons that their orbitals miss, as their mean shows. A slab's gap and edges are those of the whole thin slab at its k-points, surface states and underside included, so they aren't the material's own. Those points omit Γ, so they can overstate even the slab's gap, and serve only to compare states. Where a molecule has no bound empty level, its LUMO is a state of its box. The dipole is the whole cell's, and is positive where its positive end is on top.", "in_order": [{"state": "the surface before the step", "is": "a minimum", "bonded_neighbours_Å": {"Ge3": "Ge14 2.48, Ge17 2.48, Ge15 2.48", "Ge110": "Ge16 2.59, Ge2 2.62, Ge4 2.63, Ge6 2.63"}, "loewdin_charges_e": {"Ge3": -0.09, "Ge110": 0.11, "mean of all atoms": 0.03}, "gap_eV": {"r²SCAN+rVV10": 0.6, "HSE06-D3(BJ)": 0.87}, "band_edges_from_the_vacuum_eV": {"r²SCAN+rVV10": {"highest_filled": -4.81, "lowest_empty": -4.21}, "HSE06-D3(BJ)": {"highest_filled": -4.88, "lowest_empty": -4.01}}, "dipole_e_Å": -0.26}, {"state": "the arriving gas", "is": "a molecule of AlC₃H₉", "lengths_Å": {"Al112–C113": 1.95}, "stiff_vibrations_per_cm": [1443, 1447, 3010, 3071, 3097], "bonded_neighbours_Å": {"Al112": "C121 1.95, C117 1.95, C113 1.95", "C113": "H115 1.09, H116 1.09, H114 1.10, Al112 1.95"}, "loewdin_charges_e": {"Al112": 1.21, "C113": -0.89, "mean of all atoms": 0.03}, "homo_lumo_gap_eV": {"r²SCAN+rVV10": 5.76, "HSE06-D3(BJ)": 6.41}}, {"state": "the path's start", "is": "a minimum", "energy_eV": -0.97, "lengths_Å": {"Al112–Ge3": 2.66, "C113–Ge110": 3.45, "Al112–C113": 1.98}, "stiff_vibrations_per_cm": [1441, 1445, 2990, 3062, 3072], "bonded_neighbours_Å": {"Ge3": "Ge14 2.45, Ge15 2.45, Ge17 2.45, Al112 2.66", "Ge110": "Ge16 2.61, Ge2 2.62, Ge6 2.62, Ge4 2.64", "Al112": "C121 1.98, C117 1.98, C113 1.98, Ge3 2.66", "C113": "H116 1.09, H115 1.09, H114 1.10, Al112 1.98"}, "loewdin_charges_e": {"Ge3": -0.07, "Ge110": 0.16, "Al112": 0.94, "C113": -0.84, "mean of all atoms": 0.03}, "gap_eV": {"r²SCAN+rVV10": 0.61, "HSE06-D3(BJ)": 0.88}, "dipole_e_Å": -0.55}, {"state": "the saddle", "is": "a saddle", "energy_eV": -0.61, "lengths_Å": {"Al112–Ge3": 2.59, "C113–Ge110": 2.37, "Al112–C113": 2.16}, "angles_deg": {"C113–Al112–Ge3": 95, "Al112–C113–Ge110": 142}, "imaginary_wavenumber_per_cm": 350, "stiff_vibrations_per_cm": [1336, 1386, 3061, 3236, 3241], "bonded_neighbours_Å": {"Ge3": "Ge15 2.44, Ge14 2.45, Ge17 2.45, Al112 2.59", "Ge110": "C113 2.37, Ge2 2.60, Ge6 2.60, Ge16 2.85", "Al112": "C121 1.96, C117 1.96, C113 2.16, Ge3 2.59", "C113": "H114 1.08, H116 1.08, H115 1.08, Al112 2.16, Ge110 2.37"}, "loewdin_charges_e": {"Ge3": -0.12, "Ge110": 0.2, "Al112": 0.93, "C113": -0.76, "mean of all atoms": 0.03}, "gap_eV": {"r²SCAN+rVV10": 0.55, "HSE06-D3(BJ)": 0.81}, "dipole_e_Å": -0.17}, {"state": "the path's end", "is": "a minimum", "energy_eV": -1.25, "lengths_Å": {"Al112–Ge3": 2.47, "C113–Ge110": 1.98, "Al112–C113": 3.98}, "stiff_vibrations_per_cm": [1442, 1444, 3039, 3135, 3137], "bonded_neighbours_Å": {"Ge3": "Ge14 2.43, Ge17 2.44, Ge15 2.44, Al112 2.47", "Ge110": "C113 1.98, Ge6 2.60, Ge2 2.60, Ge4 2.61, Ge16 2.90", "Al112": "C121 1.95, C117 1.95, Ge3 2.47", "C113": "H114 1.09, H116 1.09, H115 1.09, Ge110 1.98"}, "loewdin_charges_e": {"Ge3": -0.15, "Ge110": 0.31, "Al112": 0.94, "C113": -0.69, "mean of all atoms": 0.03}, "gap_eV": {"r²SCAN+rVV10": 0.51, "HSE06-D3(BJ)": 0.78}, "dipole_e_Å": 0.14}]}, "structures": {"about": "Positions in Å of the reacting groups and the atoms that hold them, with the vacuum along +z. The slab is periodic in its plane, so two bonded atoms may be printed a cell apart. The minima and saddles are r²SCAN+rVV10's.", "the path's start": "Ge2 9.31 0.10 18.04; Ge3 5.77 2.00 18.59; Ge4 12.60 2.00 18.03; Ge6 9.30 3.91 18.04; Ge14 6.87 0.10 17.49; Ge15 3.58 2.01 17.49; Ge16 10.39 2.01 16.86; Ge17 6.86 3.91 17.49; Ge110 10.39 2.00 19.47; Al112 5.78 2.00 21.25; C113 7.72 2.00 21.65; H114 7.88 2.00 22.74; H115 8.22 1.12 21.25; H116 8.22 2.89 21.26; C117 4.81 0.32 21.67; H118 4.74 0.18 22.75; H119 3.79 0.33 21.28; H120 5.33 -0.56 21.26; C121 4.81 3.68 21.67; H122 3.79 3.67 21.28; H123 4.74 3.82 22.75; H124 5.32 4.56 21.26", "the saddle": "Ge2 9.30 0.14 18.08; Ge3 5.77 2.00 18.48; Ge4 12.60 2.00 18.00; Ge6 9.29 3.87 18.08; Ge14 6.89 0.08 17.45; Ge15 3.55 2.01 17.48; Ge16 10.40 2.01 16.91; Ge17 6.88 3.93 17.45; Ge110 10.02 2.01 19.74; Al112 5.94 2.00 21.07; C113 8.11 2.01 21.13; H114 8.44 1.97 22.16; H115 8.00 1.08 20.58; H116 8.02 2.97 20.65; C117 5.27 0.29 21.77; H118 5.43 0.22 22.85; H119 4.19 0.21 21.60; H120 5.75 -0.58 21.31; C121 5.26 3.71 21.77; H122 4.18 3.79 21.61; H123 5.42 3.79 22.85; H124 5.73 4.58 21.31", "the path's end": "Ge2 9.36 0.19 18.11; Ge3 5.78 2.00 18.31; Ge4 12.45 2.00 18.12; Ge6 9.36 3.82 18.11; Ge14 6.94 0.04 17.44; Ge15 3.49 2.01 17.49; Ge16 10.38 2.01 16.79; Ge17 6.94 3.96 17.44; Ge110 10.36 2.01 19.69; Al112 6.44 1.99 20.70; C113 10.29 2.01 21.67; H114 11.31 1.94 22.06; H115 9.71 1.16 22.01; H116 9.84 2.94 22.01; C117 6.67 0.27 21.57; H118 7.15 0.35 22.55; H119 5.70 -0.21 21.72; H120 7.26 -0.43 20.96; C121 6.70 3.71 21.58; H122 5.73 4.20 21.74; H123 7.19 3.62 22.55; H124 7.29 4.40 20.96"}, "notes_on_the_results": {"doubts": ["In the lowest product the surface's own Ge6–Ge110 parted too. The equation doesn't show that, and its energy includes it."]}, "run_times": ["relaxations with the learned potential PET-MAD and D3(BJ) (111 atoms): 57 s on 8 vCPUs (AMD EPYC).", "search for the step's paths with the learned potential PET-MAD and D3(BJ) (124 atoms): 1,921 s on 16 vCPUs (Intel Xeon).", "r²SCAN+rVV10 relaxation in our DFT code, with the learned potential PET-MAD choosing the steps, 7 runs (111 to 124 atoms): 97 to 613 s each on 16 vCPUs (AMD EPYC, AMD EPYC 9755, Intel Xeon).", "r²SCAN+rVV10 single point in our DFT code, with a search for lower electronic states, 10 runs (111 to 124 atoms): 331 to 1,032 s each on 16 vCPUs (AMD EPYC, AMD EPYC 9755, Intel Xeon, Intel Xeon 6975P-C).", "r²SCAN+rVV10 relaxation of a molecule in our DFT code, with the learned potential PET-MAD choosing the steps (13 atoms): 23 s on 8 vCPUs (AMD EPYC).", "r²SCAN+rVV10 single point of a molecule in our DFT code, with a search for lower electronic states (13 atoms): 24 s on 8 vCPUs (AMD EPYC).", "r²SCAN+rVV10 search for saddles and their ends in our DFT code, with the learned potential PET-MAD choosing the steps (124 atoms): 6,158 s on 16 vCPUs (Intel Xeon).", "rev-vdW-DF2 single point in our DFT code, with a search for lower electronic states, 2 runs (111 to 124 atoms): 704 to 1,041 s each on 16 vCPUs (AMD EPYC 9755, Intel Xeon).", "RPBE single point in our DFT code, with a search for lower electronic states, 2 runs (111 to 124 atoms): 260 to 441 s each on 16 vCPUs (AMD EPYC, Intel Xeon 6975P-C).", "HSE06-D3(BJ) single point in our DFT code, with a search for lower electronic states (124 atoms): 40 s on one H100.", "rev-vdW-DF2 single point of a molecule in our DFT code, with a search for lower electronic states (13 atoms): 16 s on 8 vCPUs (AMD EPYC).", "RPBE single point of a molecule in our DFT code, with a search for lower electronic states (13 atoms): 10 s on 8 vCPUs (AMD EPYC).", "HSE06-D3(BJ) single point of a molecule in our DFT code, with a search for lower electronic states (13 atoms): 24 s on 8 vCPUs (AMD EPYC).", "HSE06-D3(BJ) single point in our DFT code, with a search for lower electronic states (111 atoms): 1,882 s on 32 vCPUs (Intel Xeon).", "rev-vdW-DF2 single points on 3 structures in our DFT code, with a search for lower electronic states (124 atoms): 1,220 s on 16 vCPUs (Intel Xeon).", "RPBE single points on 3 structures in our DFT code, with a search for lower electronic states (124 atoms): 1,689 s on 16 vCPUs (Intel Xeon).", "HSE06-D3(BJ) single points on 3 structures in our DFT code, with a search for lower electronic states (124 atoms): 125 s on one H100.", "r²SCAN+rVV10 force constants by finite differences in our DFT code, 4 runs (111 to 124 atoms): 1,346 to 4,623 s each on 16 vCPUs (AMD EPYC, Intel Xeon).", "r²SCAN+rVV10 force constants by finite differences in our DFT code (13 atoms): 178 s on 8 vCPUs (AMD EPYC).", "search for the lowest product with the learned potential PET-MAD and D3(BJ) (124 atoms): 251 s on 16 vCPUs (Intel Xeon)."]}